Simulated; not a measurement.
{"formula": "NaTl2YBr6", "space_group": "P2_1/c", "property": "Bader charges", "method": {"name": "r²SCAN+rVV10, with Bader's analysis of the density", "program": "our DFT code", "known_error": "In our tests on over 100 crystals, our DFT code's and VASP's mean charges of an element differed by 0.01 e in the median, and by about 0.3 e at most, in perchlorates, where our DFT code's match a calculation with all the electrons."}, "notes": ["A Bader charge is not an oxidation state: in a salt it's usually smaller, and in an alloy it also counts how the atoms share the space.", "Our own script averages the atoms' charges, and gives any maximum of the density on a bond between two like atoms of a non-metal or metalloid to those atoms.", "The values leave out spin–orbit coupling.", "The remaining notes are on the crystal's structure and ground state.", "The gap of a halide in r²SCAN+rVV10 is typically 25 to 35% too narrow, by our tests.", "With spin–orbit coupling a gap in r²SCAN+rVV10 is usually too narrow, so it needn't be nearer the real one than the gap without."], "structure": {"cell": {"a": 7.377, "b": 8.015, "c": 13.007, "beta": 123.37}, "sites": [["Na", "2a", 0, 0, 0], ["Tl", "4e", 0.2151, 0.0871, 0.7483], ["Y", "2d", 0.5, 0, 0.5], ["Br", "4e", 0.1396, 0.183, 0.4526], ["Br", "4e", 0.2749, 0.7001, 0.4515], ["Br", "4e", 0.3589, 0.0203, 0.2532]], "relaxed_in": "r²SCAN+rVV10", "starting_structure": "a calculated one from the Open Quantum Materials Database"}, "values": {"mean_charges_e": {"Na": 0.88, "Tl": 0.71, "Y": 2.09, "Br": -0.73}, "mean_basin_volumes_Å3": {"Na": 9.4, "Tl": 31.7, "Y": 14.6, "Br": 39.0}}, "ground_state": {"method": "r²SCAN+rVV10", "program": "our DFT code", "energy_above_hull_meV_per_atom": 13, "magnetic_order": "none"}, "run_times": {"this_property": ["Our DFT code, r²SCAN+rVV10 single point with Bader charges (20 atoms, 75 k-points): 9 s on 16 vCPUs (AMD EPYC)."]}}